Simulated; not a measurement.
{"formula": "CeCuSb2", "space_group": "P4/nmm", "property": "surface energy and work function", "of": {"face": "(1 0 0)", "termination": "CeCuSb2, with CeCuSb2 at 2.18 Å beneath it as cut"}, "method": {"name": "r²SCAN on a slab", "program": "dft", "known_error": "In our r²SCAN tests on four faces of Fe and Ni, work functions were 0.25 to 1.0 eV too low, and Fe's mean surface energy matched measurement; other magnets' are untested."}, "notes": ["The slab was started in the crystal's magnetic order, and no other was tried at the face.", "Its f electrons can settle in other orbitals than the crystal's, which isn't checked directly. In our tests that moved a metal's surface energy by about 0.1 J/m², and made an oxide's far too high.", "The surface stress is rough: in our test on one face of a metal, it went from 0.8 to 1.9 N/m with the mesh and the thickness.", "The moments are sizes, for each element's outermost atoms, however deep those lie. Each is within a sphere whose radius is about 0.4 of its atom's shortest bond, so a change in that bond at the face changes the value by that alone.", "The slab is bare and stoichiometric. A learned potential (PET-OMat) chose its cut and starting positions, from which r²SCAN relaxed it. A reconstruction may have been missed, and no other thickness was tried.", "The values leave out spin–orbit coupling.", "The remaining notes are on the crystal's structure and ground state.", "r²SCAN leaves the 4f electron of trivalent Ce at the Fermi level, which can make an insulator a metal. A partly filled 4f shell has several states in r²SCAN, and a calculation can end in one that is up to 0.1 eV per atom above the lowest.", "r²SCAN can give a metal moments that are too large, or that the real one lacks, and can choose the wrong order."], "caution": "Some of these results are doubtful; see the notes after them.", "values": {"surface_energy_J_per_m2": 0.9, "work_function_eV": 3.97, "tensile_surface_stress_averaged_over_directions_N_per_m": 0.6, "outer_atoms_move_out_from_slab_middle_A": {"Cu": -0.49, "Ce": -0.17, "Sb": {"least": 0.07, "greatest": 0.2}}, "moment_within_spheres_of_topmost_atoms_μB": {"Ce": 1.02}, "their_moment_within_spheres_in_the_crystal_μB": {"Ce": 0.95}}, "structure": {"origin_choice": 2, "cell": {"a": 4.358, "c": 10.228}, "sites": [["Ce", "2c", 0.25, 0.25, 0.2495], ["Cu", "2a", 0.75, 0.25, 0], ["Sb", "2b", 0.75, 0.25, 0.5], ["Sb", "2c", 0.25, 0.25, 0.8511]], "relaxed_in": "r²SCAN", "starting_structure": "a calculated one from the Materials Project", "slab": {"atoms": 32, "thickness_A": 17.4, "surface_cell": {"a": 4.36, "b": 10.23, "gamma": 90.0}}}, "ground_state": {"method": "r²SCAN", "program": "dft", "energy_above_hull_meV_per_atom": 0, "magnetic_order": "antiferromagnetic", "kind_of_order_is_decided_in_this_method": false}, "notes_on_the_results": {"notes": ["Those differ slightly, which adds to the error of any difference between the runs, and can by itself fail a check.", "The final run, on a finer mesh than the relaxation's, leaves forces of up to 0.08 eV/Å, so the moves are rough.", "The cut breaks 13.5 Ce–Sb (3.25 to 3.37 Å), 4.5 Ce–Cu (3.36 Å), 4.5 Cu–Cu (3.09 Å), 4.5 Cu–Sb (2.66 Å) and 4.5 Sb–Sb (3.08 Å) bonds per nm², for the two new faces together.", "The remaining notes are on the crystal's structure and ground state.", "The magnetic order is undecided, since the lowest states are too close to rank with confidence.", "An earlier run with moments ended about 31 meV per atom below the ground state that is given, in a state of the electrons that the final runs didn't find again. So the crystal's energy is probably too high by about that, and the differences between its magnetic orders are in doubt."]}, "run_times": {"this_property": ["The learned potential PET-OMat, first guess at the structure, which DFT may not use (16 atoms): 9 s on 4 vCPUs (AMD EPYC).", "The learned potential PET-OMat, screening and relaxations of candidate slabs, 3 runs (at most 96 atoms): from 31 s (1 face) to 2.3 min (12 faces) on 16 vCPUs (Intel Xeon), summing to 3.8 min.", "r²SCAN relaxation in a fixed cell (48 atoms, 20 k-points, spin-polarised, cell with vacuum, 7 steps): 13 min on 16 vCPUs (Intel Xeon).", "r²SCAN single point, 2 runs (spin-polarised): 6.1 min (48 atoms, 35 k-points, cell with vacuum) and 6.2 min (16 atoms, 595 k-points) on 16 vCPUs.", "r²SCAN relaxation in a fixed cell, with its SCF unconverged, 2 runs (32 atoms, 45 k-points, spin-polarised, cell with vacuum): 43 min and 71 min (3 steps) on 16 vCPUs (Intel Xeon).", "r²SCAN relaxation in a fixed cell, 2 runs (32 atoms, 45 k-points, spin-polarised, cell with vacuum): 3.1 h (8 steps) and 4.7 h (12 steps) on 32 vCPUs (Intel Xeon).", "r²SCAN relaxation in a fixed cell (32 atoms, 36 k-points, spin-polarised, cell with vacuum, 6 steps): 76 min on 16 vCPUs (Intel Xeon).", "r²SCAN single point, with its SCF unconverged, 3 runs (32 atoms, spin-polarised, cell with vacuum): from 39 min (78 k-points) to 85 min (91 k-points) on 16 vCPUs (Intel Xeon), summing to 3.0 h.", "r²SCAN single point, 3 runs (32 atoms, spin-polarised, cell with vacuum): from 76 min (78 k-points) to 3.4 h (91 k-points) on 32 vCPUs (Intel Xeon), summing to 6.8 h.", "r²SCAN single point, 2 runs (16 atoms, spin-polarised): 9.0 min (637 k-points) and 11 min (624 k-points) on 16 vCPUs (Intel Xeon).", "Together these used 580 vCPU-hours.", "These runs were for 4 cuts of its faces together."]}}